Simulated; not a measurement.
{"material": "amorphous Zr₆₀W₄₀ oxide", "nominal_atomic_percent": {"O": 70.59, "W": 11.76, "Zr": 17.65}, "how_its_cells_were_made": "The learned potential PET-MAD-S 1.6 cooled 6 melts of about 102 atoms (starting temperature 4100 to 4500 K) at 91 to 99 K/ps, with its pressure corrected to DFT's, to 45% of their starting temperature, and then to 300 K in a few ps. VASP, in r²SCAN+rVV10 without spin, then relaxed each glass's atoms and volume at 0 K. Springs kept the hot anions from pairing. So fast a quench leaves more disorder than a real glass has, and the composition may really crystallise or unmix.", "cell": "Number 1 of 6. One cell's values scatter about the glass's.", "atoms_in_the_cell": {"O": 72, "W": 12, "Zr": 18}, "structure": {"method": "A learned potential's quench, last relaxed in r²SCAN+rVV10 by our DFT code.", "cubic_cell_side_angstrom": 11.231, "positions_angstrom": {"O": [[9.75, 1.78, 2.19], [8.61, 10.93, 8.48], [7.77, 0.75, 3.11], [6.81, 5.01, 9.03], [3.55, 3.85, 0.81], [10.99, 4.43, 3.95], [5.22, 8.45, 7.61], [7.99, 3.52, 3.28], [9.98, 8.08, 3.46], [6.14, 2.08, 1.63], [5.58, 2.98, 7.58], [5.16, 11.22, 2.77], [10.56, 0.03, 10.73], [4.39, 6.93, 5.18], [3.03, 5.86, 2.9], [4.72, 9.68, 5.09], [6.96, 9.78, 1.7], [5.56, 5.04, 2.72], [8.01, 1.07, 0.25], [2.46, 8.75, 6.6], [9.94, 2.36, 5.02], [11.04, 2.65, 0.27], [1.62, 3.57, 2.54], [3.61, 1.19, 5.44], [5.28, 7.9, 10.69], [2.62, 3.81, 4.83], [1.17, 9.5, 4.29], [9.87, 5.47, 1.88], [1.15, 6.51, 4.8], [6.54, 8.13, 4.01], [0.84, 9.94, 0.99], [10.95, 8.34, 6.39], [5.03, 1.27, 10.37], [6.24, 0.58, 5.06], [10.94, 8.18, 9.66], [1.52, 2.57, 6.88], [5.68, 11.03, 7.96], [8.22, 3.74, 0.76], [7.81, 8.51, 6.7], [11.06, 1.63, 8.57], [2.4, 8.49, 10.39], [1.86, 0.08, 6.45], [10.28, 10.53, 2.53], [9.47, 6.49, 7.8], [7.92, 5.91, 3.98], [7.13, 1.83, 8.94], [3.49, 1.59, 8.05], [0.47, 10.4, 8.13], [8.74, 6.08, 10.84], [3.68, 1.94, 2.84], [4.2, 10.37, 0.3], [11.09, 4.61, 6.56], [5.13, 3.13, 4.63], [10.59, 10.92, 5.71], [9.46, 8.49, 0.79], [0.78, 7.48, 1.83], [2.04, 0.26, 9.66], [1.85, 3.32, 9.85], [8.18, 8.14, 9.5], [0.55, 1.14, 3.5], [8.04, 4.03, 6.61], [3.05, 4.57, 7.65], [0.94, 4.97, 0.66], [9.01, 3.32, 9.27], [10.9, 5.36, 9.64], [3.92, 8.11, 1.9], [6.72, 7.03, 1.58], [6.72, 10.06, 10.41], [9.67, 6.3, 5.43], [2.0, 1.51, 0.85], [1.19, 6.41, 7.7], [8.48, 9.95, 4.49]], "W": [[4.81, 1.36, 4.18], [1.39, 0.89, 8.09], [4.18, 8.42, 6.18], [0.14, 6.49, 6.23], [9.7, 6.89, 9.46], [7.47, 3.64, 8.28], [10.74, 8.77, 2.01], [0.76, 9.85, 5.92], [5.25, 1.36, 8.63], [1.9, 3.28, 0.44], [7.94, 2.22, 1.9], [3.86, 8.65, 0.19]], "Zr": [[9.14, 4.34, 4.89], [1.17, 4.38, 8.18], [0.77, 9.85, 10.12], [8.39, 7.88, 4.91], [0.96, 5.61, 2.72], [3.64, 3.16, 6.46], [6.02, 0.14, 0.73], [6.6, 10.18, 3.8], [7.36, 8.42, 0.23], [0.8, 2.79, 4.54], [3.78, 3.94, 2.98], [10.15, 4.47, 0.12], [7.22, 9.51, 8.28], [9.18, 1.11, 9.68], [7.81, 5.4, 2.07], [5.03, 6.87, 3.13], [0.16, 0.78, 1.37], [9.65, 0.53, 4.07]]}}, "density": {"method": "The volume that VASP's r²SCAN+rVV10 gave after the learned potential's quench.", "known_error": "It was 4% from the measured density (root mean square) in 45 oxide glasses and dense films.", "g_per_cm3": 5.86}, "thermal_conductivity": {"method": "Calculated by the harmonic theory of Allen and Feldman, in r²SCAN+rVV10 without spin, by our plane-wave PAW DFT code. That relaxed the cell's atoms again at its volume, to 0.003 eV/Å, and found its force constants by perturbation theory, at 500 eV and Γ. They were interpolated to 4×4×4 wavevectors, with the long-ranged forces of the Born charges. A mode's diffusivity sums its couplings to the others by the heat flux, and we gave that sum's delta function a Gaussian's standard deviation of 1.1 meV, which is four spacings of the lower half of the modes. The modes have Bose–Einstein statistics, and the structure is frozen at every temperature. Anharmonicity, the long free paths of sound waves, any electrons' heat and a film's interfaces are left out.", "known_error": "It usually reads low, and it failed its check on films. For about 55 bulk oxide glasses at room temperature, it gave a median 0.8 of the measured value, and 0.65 to 1.1 for eight in ten. About a quarter of those were measured as diffusivities, which we multiplied by our own heat capacities. For 19 oxide and nitride films the median was 0.8 too, but that range was 0.5 to 1.6, and it predicted the changes between one laboratory's films no better than assuming none. In–Zn and In–Ga–Zn oxides read 0.45 to 0.75, and no oxide of Hf or Zr could be checked. Other temperatures are nearly unchecked, and the cold values can be much lower still, as Si₃N₄'s was at 100 K.", "at_300_k_w_per_m_k": 0.68, "along_x_y_and_z_at_300_k_w_per_m_k": [0.622, 0.74, 0.679], "by_temperature_w_per_m_k": {"100 K": 0.335, "150 K": 0.462, "200 K": 0.557, "250 K": 0.628, "300 K": 0.68, "400 K": 0.749, "500 K": 0.789, "600 K": 0.813}}, "dielectric_response": {"method": "Perturbation theory in r²SCAN+rVV10 by our DFT code, on a shifted 2×2×2 mesh, with the ions' part from the harmonic modes at Γ. One soft mode can dominate that part in a cell.", "known_error": "These weren't themselves checked against measurements. In 356 oxide cells both constants were a median 2% above those of a method in VASP, whose static constant erred by about 25% against measured oxides. That one was 1.6 to 1.8 times too high for five of nine films with much La or Zr, and only 0.4 to 0.6 of the four highest measured constants, those of Nb₂O₅, SrTa₂O₆, LaLuO₃ and a bismuth borate.", "electronic_dielectric_constant": 4.2, "static_dielectric_constant": 17.2, "mean_born_charges_e": {"O": -2.24, "W": 5.57, "Zr": 5.25}}, "run_times": ["r²SCAN+rVV10 relaxation, perturbation theory with a field and Allen–Feldman sums in our DFT code (102 atoms): 638 s on 16 vCPUs (AMD EPYC)."]}